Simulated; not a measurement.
{"formula": "Ba3SrBiO6", "space_group": "R-3", "property": "refractive index and optical absorption", "method": {"name": "r²SCAN by independent particles, moved to HSE06's gap, without excitons, local fields, phonons or spin–orbit coupling", "program": "dft", "known_error": "In our tests on 54 crystals with direct gaps over 1.2 eV, it missed the refractive index measured below the gap by 3% on average, while Abbe numbers were about a quarter too high, and absorption near the edge was often only half the measured."}, "notes": ["If p, d or f levels of Bi form a band edge, spin–orbit coupling mixes them, which can brighten a weak or forbidden transition, though not one that parity forbids.", "The onsets share the error of HSE06's gap. In our tests on 150 semiconductors to which it gave 1 to 4 eV, HSE06 missed the measured gap by 0.3 eV on average, and was up to about 1 eV too narrow in ionic ones."], "structure": {"cell": {"a": 10.605, "c": 12.554}, "sites": [["Ba", "18f", 0.0043, 0.3608, 0.2489], ["Sr", "6c", 0, 0, 0.2524], ["Bi", "3a", 0, 0, 0], ["Bi", "3b", 0, 0, 0.5], ["O", "18f", 0.0183, 0.1858, 0.3837], ["O", "18f", 0.0273, 0.8525, 0.899]], "relaxed_in": "r²SCAN", "starting_structure": "a guess, made by putting other elements into another crystal's structure, and relaxing or resizing it with learned potentials"}, "values": {"refractive_index_at_long_wavelengths": 2.07, "electronic_permittivity": 4.3, "refractive_index_at_589_nm": 2.09, "refractive_index_at_589_nm_by_polarisation": {"across c": 2.06, "along c": 2.13}, "birefringence_at_long_wavelengths": 0.029, "birefringence_at_589_nm": 0.066, "abbe_number": null, "onset_of_direct_absorption_at_1_per_μm_eV": 1.77, "onset_above_band_gap_eV": 0.33, "onset_of_direct_absorption_at_10_per_μm_eV": 3.6, "direct_absorption_at_589_nm_per_μm": 0, "efficiency_of_an_ideal_solar_cell_0.5_μm_thick_by_direct_absorption_percent": 6.4}, "ground_state": {"method": "r²SCAN", "program": "dft", "energy_above_hull_meV_per_atom": 7, "magnetic_order": "none"}, "notes_on_the_results": {"notes": ["Every transition is moved up by 0.65 eV, which makes the least direct gap 1.77 eV, as in HSE06. The band gap in HSE06 is 1.44 eV, and without phonons nothing is absorbed between the two.", "The transition across r²SCAN's least direct gap, at Γ, is forbidden or nearly so: its Kane energy 2|p|²/m is under 0.01 eV. The first transition at that point whose mean Kane energy is 1 eV or more lies 2.22 eV higher.", "Up to 9 eV, the mean ε₂, smoothed, has peaks of 2.1 at 4.6 eV, 7.7 at 6.7 eV and 4.1 at 8.2 eV.", "The mean index rises by 0.1697 from 656 to 486 nm, for an Abbe number of 6.4, which doesn't count, since the crystal absorbs at or near those wavelengths.", "Sunlight (AM1.5G) offers 31.3 mA/cm² above the band gap of 1.44 eV, of which a film 500 nm thick on a mirror, with no reflection at its front, absorbs 6.3 by direct transitions. With only the radiative loss of a perfect absorber with that gap, a film's efficiency would be 6.4%. With so indirect a gap a real film also absorbs with a phonon's help, as silicon does, and could be far more efficient.", "The remaining notes are on the crystal's structure and ground state.", "At its size, the gap in r²SCAN is typically 20 to 40% too narrow, by our tests, and can be under half the real one."]}, "run_times": {"this_property": ["HSE06 single point with band energies (22 atoms, 54 k-points, bands at 2 k-points): 72 s on 16 vCPUs (AMD EPYC).", "r²SCAN single point with independent-particle optics (22 atoms, 81 k-points, 120 empty bands): 17 min on 4 vCPUs (AMD EPYC).", "r²SCAN single point with independent-particle optics (22 atoms, 81 k-points, 1 k-point for the optics, 71 empty bands): 13 s on 16 vCPUs (AMD EPYC).", "Together these used 90 vCPU-minutes."]}}